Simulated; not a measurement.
{"formula": "Ca5(PO4)3F", "space_group": "P6_3/m", "property": "infrared spectrum", "method": {"name": "r²SCAN, from the harmonic vibrations at Γ and the Born charges", "program": "dft", "known_error": "In our tests of r²SCAN on 200 measured infrared and Raman lines of 41 crystals, half of the frequencies were within 1.6% and nine in ten within 7%, soft ones worst, but no intensity was compared with a measurement."}, "notes": ["By symmetry, the optical modes are 12Ag + 8E1g + 13E2g, seen in Raman spectra alone; 8Au + 12E1u, seen in infrared spectra alone; and 9Bg + 12Bu + 8E2u, seen in neither.", "Only a few kinds of bond are examined in naming a mode's motion, so it may also stretch others.", "The lines are at their harmonic, transverse frequencies. Stability away from Γ wasn't calculated. Intensities are areas, averaged over directions and for a mole of the formula as it's written. A relative one has the largest as 100, and is null where symmetry forbids the line. Brackets give the direction of the field that is absorbed. Only the main shares of the kinetic energy are given.", "The remaining notes are on the crystal's structure and ground state.", "The gap in r²SCAN is typically 20 to 30% too narrow, by our tests."], "values": {"infrared_active_lines": 20, "strongest_line_cm-1": 1034, "its_intensity_km_per_mol": 4429, "total_intensity_km_per_mol": 12723, "highest_polar_longitudinal_frequency_cm-1": 1128, "lines": [{"frequency_cm-1": 32, "symmetry": "E1g", "relative_intensity": null, "raman_active": true, "kinetic_energy": "O 65%, Ca 30%", "motion": "turns PO₄ groups"}, {"frequency_cm-1": 78, "symmetry": "Bg", "relative_intensity": null, "raman_active": false, "kinetic_energy": "O 71%, F 17%", "motion": "turns PO₄ groups"}, {"frequency_cm-1": 89, "symmetry": "Au (∥ c)", "relative_intensity": 1, "raman_active": false, "kinetic_energy": "F 54%, O 42%"}, {"frequency_cm-1": 99, "symmetry": "E1u (⊥ c)", "relative_intensity": 5, "raman_active": false, "kinetic_energy": "O 42%, Ca 41%"}, {"frequency_cm-1": 101, "symmetry": "E2g", "relative_intensity": null, "raman_active": true, "kinetic_energy": "Ca 47%, O 40%"}, {"frequency_cm-1": 114, "symmetry": "E2u", "relative_intensity": null, "raman_active": false, "kinetic_energy": "O 49%, Ca 48%"}, {"frequency_cm-1": 135, "symmetry": "E1g", "relative_intensity": null, "raman_active": true, "kinetic_energy": "Ca 51%, O 34%, P 15%"}, {"frequency_cm-1": 138, "symmetry": "E2g", "relative_intensity": null, "raman_active": true, "kinetic_energy": "Ca 47%, O 34%, P 17%"}, {"frequency_cm-1": 138, "symmetry": "Bu", "relative_intensity": null, "raman_active": false, "kinetic_energy": "O 55%, P 24%, Ca 21%", "motion": "shifts PO₄ groups"}, {"frequency_cm-1": 148, "symmetry": "Au (∥ c)", "relative_intensity": 0, "raman_active": false, "kinetic_energy": "O 58%, F 41%"}, {"frequency_cm-1": 150, "symmetry": "E2u", "relative_intensity": null, "raman_active": false, "kinetic_energy": "Ca 47%, O 33%, P 20%"}, {"frequency_cm-1": 157, "symmetry": "Ag", "relative_intensity": null, "raman_active": true, "kinetic_energy": "Ca 64%, O 26%"}, {"frequency_cm-1": 160, "symmetry": "Bg", "relative_intensity": null, "raman_active": false, "kinetic_energy": "F 40%, Ca 32%, O 21%"}, {"frequency_cm-1": 167, "symmetry": "Ag", "relative_intensity": null, "raman_active": true, "kinetic_energy": "O 65%, P 27%", "motion": "shifts PO₄ groups"}, {"frequency_cm-1": 170, "symmetry": "E2g", "relative_intensity": null, "raman_active": true, "kinetic_energy": "O 44%, Ca 38%", "motion": "shifts PO₄ groups"}, {"frequency_cm-1": 171, "symmetry": "Bg", "relative_intensity": null, "raman_active": false, "kinetic_energy": "Ca 44%, O 28%, F 23%"}, {"frequency_cm-1": 184, "symmetry": "Au (∥ c)", "relative_intensity": 0, "raman_active": false, "kinetic_energy": "Ca 80%, O 18%"}, {"frequency_cm-1": 185, "symmetry": "E1g", "relative_intensity": null, "raman_active": true, "kinetic_energy": "Ca 55%, O 43%"}, {"frequency_cm-1": 189, "symmetry": "E1u (⊥ c)", "relative_intensity": 19, "raman_active": false, "kinetic_energy": "Ca 44%, O 44%"}, {"frequency_cm-1": 195, "symmetry": "Bu", "relative_intensity": null, "raman_active": false, "kinetic_energy": "O 74%, Ca 24%", "motion": "turns PO₄ groups"}, {"frequency_cm-1": 205, "symmetry": "Bu", "relative_intensity": null, "raman_active": false, "kinetic_energy": "Ca 73%, O 21%"}, {"frequency_cm-1": 209, "symmetry": "E2u", "relative_intensity": null, "raman_active": false, "kinetic_energy": "O 62%, Ca 35%", "motion": "turns PO₄ groups"}, {"frequency_cm-1": 213, "symmetry": "E2g", "relative_intensity": null, "raman_active": true, "kinetic_energy": "O 59%, Ca 33%"}, {"frequency_cm-1": 216, "symmetry": "Ag", "relative_intensity": null, "raman_active": true, "kinetic_energy": "O 48%, Ca 42%"}, {"frequency_cm-1": 219, "symmetry": "E1u (⊥ c)", "relative_intensity": 18, "raman_active": false, "kinetic_energy": "Ca 60%, O 30%"}, {"frequency_cm-1": 224, "symmetry": "Bg", "relative_intensity": null, "raman_active": false, "kinetic_energy": "O 40%, Ca 27%, P 22%"}, {"frequency_cm-1": 229, "symmetry": "E1g", "relative_intensity": null, "raman_active": true, "kinetic_energy": "O 52%, Ca 39%"}, {"frequency_cm-1": 234, "symmetry": "Bu", "relative_intensity": null, "raman_active": false, "kinetic_energy": "O 46%, Ca 36%, P 18%"}, {"frequency_cm-1": 235, "symmetry": "Ag", "relative_intensity": null, "raman_active": true, "kinetic_energy": "O 78%"}, {"frequency_cm-1": 237, "symmetry": "E2u", "relative_intensity": null, "raman_active": false, "kinetic_energy": "O 69%, Ca 27%", "motion": "turns PO₄ groups"}, {"frequency_cm-1": 237, "symmetry": "E2g", "relative_intensity": null, "raman_active": true, "kinetic_energy": "Ca 41%, O 38%"}, {"frequency_cm-1": 242, "symmetry": "E1u (⊥ c)", "relative_intensity": 2, "raman_active": false, "kinetic_energy": "Ca 55%, O 37%"}, {"frequency_cm-1": 263, "symmetry": "Au (∥ c)", "relative_intensity": 23, "raman_active": false, "kinetic_energy": "Ca 58%, O 30%"}, {"frequency_cm-1": 263, "symmetry": "Bu", "relative_intensity": null, "raman_active": false, "kinetic_energy": "Ca 44%, O 38%, P 18%"}, {"frequency_cm-1": 269, "symmetry": "Ag", "relative_intensity": null, "raman_active": true, "kinetic_energy": "Ca 86%"}, {"frequency_cm-1": 269, "symmetry": "Bg", "relative_intensity": null, "raman_active": false, "kinetic_energy": "O 63%, Ca 29%"}, {"frequency_cm-1": 272, "symmetry": "E1u (⊥ c)", "relative_intensity": 9, "raman_active": false, "kinetic_energy": "O 48%, Ca 43%"}, {"frequency_cm-1": 275, "symmetry": "E2g", "relative_intensity": null, "raman_active": true, "kinetic_energy": "Ca 63%, O 21%"}, {"frequency_cm-1": 285, "symmetry": "E2u", "relative_intensity": null, "raman_active": false, "kinetic_energy": "O 56%, Ca 40%"}, {"frequency_cm-1": 289, "symmetry": "Au (∥ c)", "relative_intensity": 3, "raman_active": false, "kinetic_energy": "O 81%, Ca 18%", "motion": "turns PO₄ groups"}, {"frequency_cm-1": 289, "symmetry": "Bg", "relative_intensity": null, "raman_active": false, "kinetic_energy": "Ca 51%, O 42%"}, {"frequency_cm-1": 291, "symmetry": "E1g", "relative_intensity": null, "raman_active": true, "kinetic_energy": "O 71%, Ca 23%", "motion": "turns PO₄ groups"}, {"frequency_cm-1": 301, "symmetry": "Ag", "relative_intensity": null, "raman_active": true, "kinetic_energy": "Ca 84%"}, {"frequency_cm-1": 312, "symmetry": "E2g", "relative_intensity": null, "raman_active": true, "kinetic_energy": "F 68%, Ca 25%"}, {"frequency_cm-1": 315, "symmetry": "E1u (⊥ c)", "relative_intensity": 14, "raman_active": false, "kinetic_energy": "F 81%"}, {"frequency_cm-1": 319, "symmetry": "Bu", "relative_intensity": null, "raman_active": false, "kinetic_energy": "Ca 96%"}, {"frequency_cm-1": 419, "symmetry": "Bg", "relative_intensity": null, "raman_active": false, "kinetic_energy": "O 97%", "motion": "bends PO₄ groups"}, {"frequency_cm-1": 425, "symmetry": "E1g", "relative_intensity": null, "raman_active": true, "kinetic_energy": "O 98%", "motion": "bends PO₄ groups"}, {"frequency_cm-1": 427, "symmetry": "E2u", "relative_intensity": null, "raman_active": false, "kinetic_energy": "O 99%", "motion": "bends PO₄ groups"}, {"frequency_cm-1": 441, "symmetry": "E2g", "relative_intensity": null, "raman_active": true, "kinetic_energy": "O 97%", "motion": "bends PO₄ groups"}, {"frequency_cm-1": 447, "symmetry": "Ag", "relative_intensity": null, "raman_active": true, "kinetic_energy": "O 97%", "motion": "bends PO₄ groups"}, {"frequency_cm-1": 458, "symmetry": "E1u (⊥ c)", "relative_intensity": 0, "raman_active": false, "kinetic_energy": "O 98%", "motion": "bends PO₄ groups"}, {"frequency_cm-1": 468, "symmetry": "Au (∥ c)", "relative_intensity": 0, "raman_active": false, "kinetic_energy": "O 99%", "motion": "bends PO₄ groups"}, {"frequency_cm-1": 476, "symmetry": "Bu", "relative_intensity": null, "raman_active": false, "kinetic_energy": "O 98%", "motion": "bends PO₄ groups"}, {"frequency_cm-1": 554, "symmetry": "Au (∥ c)", "relative_intensity": 12, "raman_active": false, "kinetic_energy": "O 73%, P 26%", "motion": "bends PO₄ groups"}, {"frequency_cm-1": 555, "symmetry": "E2u", "relative_intensity": null, "raman_active": false, "kinetic_energy": "O 75%, P 23%", "motion": "bends PO₄ groups"}, {"frequency_cm-1": 565, "symmetry": "E1u (⊥ c)", "relative_intensity": 4, "raman_active": false, "kinetic_energy": "O 72%, P 25%", "motion": "bends PO₄ groups"}, {"frequency_cm-1": 570, "symmetry": "E2g", "relative_intensity": null, "raman_active": true, "kinetic_energy": "O 71%, P 28%", "motion": "bends PO₄ groups"}, {"frequency_cm-1": 572, "symmetry": "Bu", "relative_intensity": null, "raman_active": false, "kinetic_energy": "O 72%, P 26%", "motion": "bends PO₄ groups"}, {"frequency_cm-1": 580, "symmetry": "Ag", "relative_intensity": null, "raman_active": true, "kinetic_energy": "O 74%, P 22%", "motion": "bends PO₄ groups"}, {"frequency_cm-1": 582, "symmetry": "E1g", "relative_intensity": null, "raman_active": true, "kinetic_energy": "O 78%, P 21%", "motion": "bends PO₄ groups"}, {"frequency_cm-1": 592, "symmetry": "E1u (⊥ c)", "relative_intensity": 12, "raman_active": false, "kinetic_energy": "O 75%, P 24%", "motion": "bends PO₄ groups"}, {"frequency_cm-1": 597, "symmetry": "Bg", "relative_intensity": null, "raman_active": false, "kinetic_energy": "O 82%, P 16%", "motion": "bends PO₄ groups"}, {"frequency_cm-1": 600, "symmetry": "Ag", "relative_intensity": null, "raman_active": true, "kinetic_energy": "O 75%, P 24%", "motion": "bends PO₄ groups"}, {"frequency_cm-1": 606, "symmetry": "Bu", "relative_intensity": null, "raman_active": false, "kinetic_energy": "O 79%, P 19%", "motion": "bends PO₄ groups"}, {"frequency_cm-1": 610, "symmetry": "E2g", "relative_intensity": null, "raman_active": true, "kinetic_energy": "O 78%, P 20%", "motion": "bends PO₄ groups"}, {"frequency_cm-1": 957, "symmetry": "Bu", "relative_intensity": null, "raman_active": false, "kinetic_energy": "O 98%", "motion": "stretches P–O symmetrically"}, {"frequency_cm-1": 958, "symmetry": "Ag", "relative_intensity": null, "raman_active": true, "kinetic_energy": "O 99%", "motion": "stretches P–O symmetrically"}, {"frequency_cm-1": 959, "symmetry": "E1u (⊥ c)", "relative_intensity": 2, "raman_active": false, "kinetic_energy": "O 100%", "motion": "stretches P–O symmetrically"}, {"frequency_cm-1": 961, "symmetry": "E2g", "relative_intensity": null, "raman_active": true, "kinetic_energy": "O 99%", "motion": "stretches P–O symmetrically"}, {"frequency_cm-1": 1025, "symmetry": "Au (∥ c)", "relative_intensity": 56, "raman_active": false, "kinetic_energy": "O 59%, P 41%", "motion": "stretches P–O antisymmetrically"}, {"frequency_cm-1": 1027, "symmetry": "E2g", "relative_intensity": null, "raman_active": true, "kinetic_energy": "O 58%, P 42%", "motion": "stretches P–O antisymmetrically"}, {"frequency_cm-1": 1034, "symmetry": "E1u (⊥ c)", "relative_intensity": 100, "raman_active": false, "kinetic_energy": "O 57%, P 43%", "motion": "stretches P–O antisymmetrically"}, {"frequency_cm-1": 1038, "symmetry": "E1g", "relative_intensity": null, "raman_active": true, "kinetic_energy": "O 57%, P 42%", "motion": "stretches P–O antisymmetrically"}, {"frequency_cm-1": 1043, "symmetry": "Bu", "relative_intensity": null, "raman_active": false, "kinetic_energy": "O 59%, P 41%", "motion": "stretches P–O antisymmetrically"}, {"frequency_cm-1": 1046, "symmetry": "Ag", "relative_intensity": null, "raman_active": true, "kinetic_energy": "O 58%, P 42%", "motion": "stretches P–O antisymmetrically"}, {"frequency_cm-1": 1048, "symmetry": "E2u", "relative_intensity": null, "raman_active": false, "kinetic_energy": "O 58%, P 42%", "motion": "stretches P–O antisymmetrically"}, {"frequency_cm-1": 1059, "symmetry": "E2g", "relative_intensity": null, "raman_active": true, "kinetic_energy": "O 57%, P 43%", "motion": "stretches P–O antisymmetrically"}, {"frequency_cm-1": 1068, "symmetry": "Bg", "relative_intensity": null, "raman_active": false, "kinetic_energy": "O 57%, P 43%", "motion": "stretches P–O antisymmetrically"}, {"frequency_cm-1": 1081, "symmetry": "Ag", "relative_intensity": null, "raman_active": true, "kinetic_energy": "O 58%, P 42%", "motion": "stretches P–O antisymmetrically"}, {"frequency_cm-1": 1087, "symmetry": "E1u (⊥ c)", "relative_intensity": 7, "raman_active": false, "kinetic_energy": "O 56%, P 44%", "motion": "stretches P–O antisymmetrically"}, {"frequency_cm-1": 1134, "symmetry": "Bu", "relative_intensity": null, "raman_active": false, "kinetic_energy": "O 56%, P 43%", "motion": "stretches P–O antisymmetrically"}]}, "structure": {"cell": {"a": 9.365, "c": 6.869}, "sites": [["Ca", "4f", "1/3", "2/3", 0.0009], ["Ca", "6h", 0.0053, 0.2478, 0.25], ["P", "6h", 0.3986, 0.3686, 0.25], ["O", "6h", 0.1576, 0.6727, 0.25], ["O", "6h", 0.5333, 0.1225, 0.25], ["O", "12i", 0.0856, 0.3415, 0.5696], ["F", "2a", 0, 0, 0.25]], "relaxed_in": "r²SCAN", "starting_structure": "a measured one from the Crystallography Open Database"}, "ground_state": {"method": "r²SCAN", "program": "dft", "energy_above_hull_meV_per_atom": 0, "magnetic_order": "none"}, "notes_on_the_results": {"notes": ["The Born charges, as means over directions and each element's atoms, are 2.45 for Ca, 3.28 for P, −1.74 for O and −1.28 for F. A line's dipole needn't follow from the mean Born charges, since their principal values run from −2.65 to −1.28 for O and from −1.54 to −0.76 for F."]}, "run_times": {"this_property": ["r²SCAN DFPT Γ-point phonons, permittivity and Born charges with their ground state (42 atoms, 36 k-points, further k-points of its own for the field's response): 2.9 min on 16 vCPUs (AMD EPYC)."]}}